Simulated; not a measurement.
{"formula": "Zr4PdC2", "space_group": "Cmcm", "property": "orbital make-up of the electronic states", "method": {"name": "r²SCAN, with Löwdin's projections of the states", "program": "our DFT code", "known_error": "In our tests on 61 crystals, our DFT code and VASP agreed within 0.05 eV on a centre and 1 point on a share nine times in ten, but another choice of orbitals often changes a share by 10 to 60% of itself, and typically moves a centre by 0.1 eV, or by 0.3 for an early metal's d and 0.7 for a metal's p."}, "notes": ["Our DFT code projects the states on free atoms' orbitals, made orthogonal by Löwdin's method, and our own script averages over energy, so counts and shares are approximate.", "A shell's centre is the mean energy of the middle 80% of its filled states, over all its element's atoms, and its marks are the means around their 10% and 90% points. Its count includes its share of the bonds, so a formally empty shell has one too.", "Energies are from the Fermi level, and states are counted down to −12 eV, or −17 for Zr 4d and C 2p. A shell may have gaps between its marks, so its centre is a mean and needn't be a level. Weight in a distant band can pull a mark far out, and the centre too.", "Densities of states are of both spins, and are converged to about 5%, except beside narrow peaks and in dips. Those at the Fermi level are averaged over about 0.1 eV, so beside a steep edge they take in its tail.", "The rest of the states lies in shells that aren't named, such as most elements' outer s, or in no orbital, as between the atoms. Most metals' empty p shells aren't projected on, so their neighbours' counts and shares take in part of that weight."], "values": {"filled_shells": {"Zr 4d": {"electrons_per_atom": 2.9, "centre_eV": -2.3, "lower_mark_eV": null, "upper_mark_eV": -0.4}, "Pd 4d": {"electrons_per_atom": 9.1, "centre_eV": -3.93, "lower_mark_eV": -4.6, "upper_mark_eV": -2.9}, "C 2p": {"electrons_per_atom": 3.3, "centre_eV": -2.85, "lower_mark_eV": -4.4, "upper_mark_eV": -1.7}}, "states_at_the_fermi_level_per_eV_per_atom": 0.5, "mean_states_per_eV_per_atom_in_ranges_from_the_fermi_level": {"−1.5 to 0 eV": 0.57, "−0.3 to 0 eV": 0.55, "0 to 0.3 eV": 0.53, "0 to 1.5 eV": 0.49}, "shares_at_the_fermi_level_percent": {"Zr 4d": 73, "C 2p": 6, "Pd 4d": 6, "the rest": 15}, "states_at_the_fermi_level_per_eV_per_atom_of_its_element": {"Zr 4d": 0.64, "Pd 4d": 0.21, "C 2p": 0.11}}, "structure": {"cell": {"a": 3.377, "b": 11.306, "c": 12.06}, "sites": [["Zr", "4a", 0, 0, 0], ["Zr", "4c", 0, 0.4291, 0.25], ["Zr", "8f", 0, 0.2654, 0.6073], ["Pd", "4c", 0, 0.1097, 0.25], ["C", "8f", 0, 0.3641, 0.0592]], "relaxed_in": "r²SCAN", "starting_structure": "a calculated one from the Alexandria database"}, "ground_state": {"method": "r²SCAN", "program": "our DFT code", "energy_above_hull_meV_per_atom": 40, "magnetic_order": "none"}, "notes_on_the_results": {"notes": ["Part of Zr 4d lies far down, among the s bands, which pull its lower mark down to −6.3 eV, so that isn't given as a value.", "Within 1.5 eV of the Fermi level the density of states, per eV and atom and averaged over about 0.1 eV, is highest (0.93) at −0.55 eV. It stays above half of that from −1.13 to +0.38 eV. Within 1.5 eV of the Fermi level it is lowest (0.068) at −1.45 eV."]}, "run_times": {"this_property": ["Our DFT code, r²SCAN single point with density of states (14 atoms, 363 k-points, 2,400-point k-mesh for the density of states): 51 s on 16 vCPUs (AMD EPYC)."]}}